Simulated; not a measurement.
{"formula": "CsHg", "space_group": "P-1", "property": "relaxed structure and formation energy", "method": {"name": "r²SCAN", "program": "our DFT code", "known_error": "On alloys and other crystals with few anions or none in our tests, it missed measured formation enthalpies by 0.05 eV per atom and volumes by 1.5% on average. Its competing phases and elements may have used one too. Put on one zero, their energies agreed within 0.13 meV per atom in nine of ten, but about one magnetic run in fifty ended in another state."}, "notes": ["The values with spin–orbit coupling rest on a further run, with no atom moved. All the others leave it out. In our tests on six compounds, our DFT code and VASP differed by 0.01 eV per atom on average in the coupling's effect on the formation energy.", "The hull is built from a list of measured and predicted phases of these elements, in the same method. Most of those were relaxed by a learned potential and then loosely by DFT, which in a few left the potential's cell as it was.", "The states at the Fermi level are averaged over about 0.1 eV.", "A label such as Cs1 counts that element's sites, in the structure's order.", "The formation energy is relative to bcc Cs and solid Hg."], "values": {"formation_energy_eV_per_atom": -0.253, "energy_above_hull_meV_per_atom": 0, "cohesive_energy_eV_per_atom": 0.83, "band_gap_eV": 0.0, "states_at_fermi_level_per_eV_per_atom": 0.73, "unenhanced_sommerfeld_coefficient_mJ_per_K2_per_mol_of_atoms": 1.71, "density_g_per_cm3": 5.67, "volume_Å3_per_atom": 48.83, "magnetic_order": "none", "formation_energy_with_spin_orbit_eV_per_atom": -0.27, "band_gap_with_spin_orbit_eV": 0.0, "states_at_fermi_level_with_spin_orbit_per_eV_per_atom": 0.76, "dimensions_of_bonding": 3, "is_polar": false, "nearest_neighbours_Å": {"Hg–Hg": 3.03, "Cs–Hg": 3.88}, "neighbours": {"Cs1": "8 Hg at 3.88 to 4.63 Å and 6 Cs at 4.36 to 4.97 Å", "Cs2": "7 Hg at 3.94 to 4.30 Å and 6 Cs at 4.36 to 4.86 Å", "Hg1": "2 Hg at 3.03 Å (88° apart) and 8 Cs at 3.89 to 4.63 Å [1 more Hg at 4.35 Å]", "Hg2": "2 Hg at 3.03 Å (92° apart) and 7 Cs at 3.88 to 4.26 Å [1 more Hg at 4.21 Å]"}, "lowest_mixture_of_other_formulas": [{"formula": "Cs3Hg4", "space_group": "Immm", "share_of_atoms": 0.875, "formation_energy_eV_per_atom": -0.263, "structure_is_from": "Alexandria"}, {"formula": "Cs", "share_of_atoms": 0.125}], "energy_above_that_mixture_meV_per_atom": -24}, "measured": ["Measured: density 5.91 g/cm³ (KHg type, triclinic)."], "structure": {"cell": {"a": 7.294, "b": 7.6, "c": 7.683, "alpha": 107.99, "beta": 103.9, "gamma": 91.89}, "sites": [["Cs", "2i", 0.1894, 0.2862, 0.1375], ["Cs", "2i", 0.2573, 0.8401, 0.5538], ["Hg", "2i", 0.3128, 0.3953, 0.7139], ["Hg", "2i", 0.3632, 0.743, 0.0545]], "relaxed_in": "r²SCAN", "before_relaxation": {"source": "a calculated one from the Materials Project", "space_group": "P-1", "cell": {"a": 7.259, "b": 7.602, "c": 7.69, "alpha": 107.81, "beta": 103.63, "gamma": 91.73}, "sites": [["Cs", "2i", 0.1879, 0.2881, 0.139], ["Cs", "2i", 0.2572, 0.8405, 0.5514], ["Hg", "2i", 0.3111, 0.3954, 0.7129], ["Hg", "2i", 0.3649, 0.7473, 0.0537]]}}, "notes_on_the_results": {"notes": ["DFT reaches this structure both by itself and after a learned potential has taken the relaxation's first steps. No distortion of lower symmetry was looked for, except any that an order of spins or orbitals brings, so the crystal may be unstable against one.", "Another structure of this formula, one from OQMD in space group Cmcm, lies 3 meV per atom above the crystal, which counts as a tie, and has nearly the same volume.", "The relaxed crystal is itself among the listed phases, one from the Materials Project, and the Materials Project or the COD lists a sample in its space group.", "No lower state came from starting with parallel spins."]}, "run_times": {"relaxation_and_ground_state": ["Our DFT code, r²SCAN single point, 3 runs (8 atoms): from 17 s (96 k-points, light settings) to 38 s (36 k-points, spin-polarised) on 4 vCPUs (AMD EPYC), summing to 85 s.", "Our DFT code, r²SCAN single point, 2 runs (8 atoms, 96 k-points, spin-polarised, light settings): 12 to 15 s each on 16 vCPUs (AMD EPYC).", "Our DFT code, r²SCAN relaxation, 4 runs (8 atoms): from 7 s (36 k-points, 3 steps) to 96 s (120 k-points, spin-polarised, 9 steps) on 16 vCPUs (AMD EPYC), summing to 2.9 min.", "Our DFT code, r²SCAN single point with band energies (8 atoms, 120 k-points, bands at 340 k-points): 20 s on 16 vCPUs (AMD EPYC).", "Our DFT code, r²SCAN single point with density of states (8 atoms, 48 k-points, 384-point k-mesh for the density of states): 11 s on 16 vCPUs (AMD EPYC).", "Our DFT code, r²SCAN+SOC single point with density of states (8 atoms, 48 k-points, 384-point k-mesh for the density of states): 95 s on 16 vCPUs (AMD EPYC).", "Together these used 93 vCPU-minutes."]}}